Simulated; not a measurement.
{"formula": "Sr2Cu2In", "space_group": "Cmmm", "property": "orbital make-up of the electronic states", "method": {"name": "r²SCAN, with Löwdin's projections of the states", "program": "our DFT code", "known_error": "In our tests on 61 crystals, our DFT code and VASP agreed within 0.05 eV on a centre and 1 point on a share nine times in ten, but another choice of orbitals often changes a share by 10 to 60% of itself, and typically moves a centre by 0.1 eV, or by 0.3 for an early metal's d and 0.7 for a metal's p."}, "notes": ["Our DFT code projects the states on free atoms' orbitals, made orthogonal by Löwdin's method, and our own script averages over energy, so counts and shares are approximate.", "A shell's centre is the mean energy of the middle 80% of its filled states, over all its element's atoms, and its marks are the means around their 10% and 90% points. Its count includes its share of the bonds, so a formally empty shell has one too.", "Energies are from the Fermi level, and states are counted down to −12 eV, or −17 for In 5s and In 5p. A shell may have gaps between its marks, so its centre is a mean and needn't be a level. Weight in a distant band can pull a mark far out, and the centre too.", "Densities of states are of both spins, and are converged to about 5%, except beside narrow peaks and in dips. Those at the Fermi level are averaged over about 0.1 eV, so beside a steep edge they take in its tail.", "The rest of the states lies in shells that aren't named, such as most elements' outer s, or in no orbital, as between the atoms. Most metals' empty p shells aren't projected on, so their neighbours' counts and shares take in part of that weight.", "The empty d shell of Sr is projected on for the shares, and not for the counts.", "The d shell of Sr is wide enough to take in part of the neighbours' states, so its weight at the Fermi level can be too high.", "These states are calculated without spin–orbit coupling, which would split In 5p."], "values": {"filled_shells": {"Cu 3d": {"electrons_per_atom": 9.9, "centre_eV": -2.89, "lower_mark_eV": -3.4, "upper_mark_eV": -2.3}, "In 5s": {"electrons_per_atom": 1.7, "centre_eV": -5.16, "lower_mark_eV": -6.3, "upper_mark_eV": -2.2}, "In 5p": {"electrons_per_atom": 2.8, "centre_eV": -1.33, "lower_mark_eV": -3.5, "upper_mark_eV": -0.2}}, "states_at_the_fermi_level_per_eV_per_atom": 0.62, "mean_states_per_eV_per_atom_in_ranges_from_the_fermi_level": {"−1.5 to 0 eV": 0.49, "−0.3 to 0 eV": 0.59, "0 to 0.3 eV": 0.61, "0 to 1.5 eV": 0.59}, "shares_at_the_fermi_level_percent": {"Sr 4d": 37, "In 5p": 33, "Cu 3d": 4, "In 5s": 1, "the rest": 24}, "states_at_the_fermi_level_per_eV_per_atom_of_its_element": {"Sr 4d": 0.58, "Cu 3d": 0.066, "In 5s": 0.039, "In 5p": 1.04}}, "structure": {"cell": {"a": 4.174, "b": 14.755, "c": 4.233}, "sites": [["Sr", "4i", 0, 0.1299, 0], ["Cu", "4j", 0, 0.2955, 0.5], ["In", "2c", 0.5, 0, 0.5]], "relaxed_in": "r²SCAN", "starting_structure": "a calculated one from the Alexandria database"}, "ground_state": {"method": "r²SCAN", "program": "our DFT code", "energy_above_hull_meV_per_atom": 66, "magnetic_order": "none"}, "notes_on_the_results": {"notes": ["Within 1.5 eV of the Fermi level the density of states, per eV and atom and averaged over about 0.1 eV, is highest (0.89) at +1.35 eV. Within 1.5 eV of the Fermi level it is lowest (0.39) at −0.65 eV.", "The remaining notes are on the crystal's structure and ground state.", "Another structure of this formula, one from Alexandria in space group Immm, lies 13 meV per atom below the crystal."]}, "run_times": {"this_property": ["Our DFT code, r²SCAN single point with density of states, 2 runs (5 atoms, 9×9×9 k-mesh, 16×16×16 k-mesh for the density of states): 22 to 23 s each on 16 vCPUs (AMD EPYC).", "Of these, the runs added for the analysis of the shells (methods run: r²SCAN) used 6.1 vCPU-minutes.", "Of these, the runs added for the analysis of the Fermi level (methods run: r²SCAN) used 5.9 vCPU-minutes.", "A calculation may also rest on runs that weren't added for it."]}}